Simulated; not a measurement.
{"formula": "HfCoSi2", "space_group": "Immm", "property": "relaxed structure and formation energy", "method": {"name": "r²SCAN", "program": "dft", "known_error": "On alloys and other crystals with few anions or none in our tests, it missed measured formation enthalpies by 0.05 eV per atom and volumes by 1.5% on average. Its competing phases and elements may have used any of our builds. Put on one zero, their energies agreed within 0.13 meV per atom in nine of ten, but about one magnetic run in fifty ended in another state."}, "notes": ["A learned potential took the relaxation's first steps, and DFT finished it. No distortion of lower symmetry was looked for, except any that an order of spins or orbitals brings, so the crystal may be unstable against one.", "The values with spin–orbit coupling rest on a further run, with no atom moved. All the others leave it out.", "The hull is built from a list of measured and predicted phases of these elements, in the same method. Most of those were relaxed by a learned potential and then loosely by DFT, which in a few left the potential's cell as it was.", "In our tests the cohesive energies of 22 transition metals missed by 0.4 eV per atom on average, and a compound carries its elements' errors in proportion.", "The states at the Fermi level are averaged over about 0.1 eV.", "A label such as Hf1 counts that element's sites, in the structure's order.", "The formation energy is relative to hcp Hf, ferromagnetic fcc Co (lower in r²SCAN than its usual form) and diamond Si.", "Our list of phases has no other structure of this formula, so none was compared.", "r²SCAN puts the magnetic metals Cr, Fe and Co too low in energy beside many of their compounds, so one that has been made can seem unstable, most of all where that element is among its competing phases. In our tests, the formation energies of CoSb, Co₂P, Zr₂Co, HfCo₂, FeGe, FeSi and Cr₃Si lay about 0.1 to 0.2 eV per atom above measured ones, but those of Pt's alloys with Cr or Fe (CrPt₃, FePt, FePt₃ and Fe₃Pt) lay about as far below."], "values": {"formation_energy_eV_per_atom": -0.657, "energy_above_hull_meV_per_atom": 41, "cohesive_energy_eV_per_atom": 5.76, "band_gap_eV": 0.0, "states_at_fermi_level_per_eV_per_atom": 0.48, "unenhanced_sommerfeld_coefficient_mJ_per_K2_per_mol_of_atoms": 1.12, "density_g_per_cm3": 8.9, "volume_Å3_per_atom": 13.69, "magnetic_order": "none", "formation_energy_with_spin_orbit_eV_per_atom": -0.657, "band_gap_with_spin_orbit_eV": 0.0, "states_at_fermi_level_with_spin_orbit_per_eV_per_atom": 0.48, "dimensions_of_bonding": 3, "is_polar": false, "nearest_neighbours_Å": {"Co–Si": 2.3, "Si–Si": 2.31, "Hf–Si": 2.63}, "neighbours": {"Hf1": "7 Si at 2.63 to 2.83 Å, 6 Co (4 at 2.95 and 2 at 3.08 Å) and 4 Hf at 3.23 Å", "Hf2": "8 Si at 2.70 to 2.83 Å, 4 Co (2 at 2.91 and 2 at 3.01 Å) and 3 Hf (1 at 3.22 and 2 at 3.23 Å)", "Co1": "6 Si (2 at 2.30, 2 at 2.35 and 2 at 2.45 Å) and 6 Hf (4 at 3.01 and 2 at 3.08 Å) [distorted icosahedron]", "Co2": "6 Si (2 at 2.37, 2 at 2.39 and 2 at 2.42 Å), 2 Co at 2.54 Å and 4 Hf (2 at 2.91 and 2 at 2.95 Å) [icosahedron]", "Si1": "2 Co at 2.35 Å, 2 Si at 2.46 and 2.62 Å and 6 Hf (2 at 2.71 and 4 at 2.74 Å)", "Si2": "2 Co at 2.30 Å, 2 Si at 2.41 and 2.67 Å and 4 Hf at 2.83 Å", "Si3": "4 Co at 2.42 Å, 3 Hf (1 at 2.63 and 2 at 2.70 Å) and 2 Si at 2.89 Å", "Si4": "4 Co at 2.37 Å, 4 Si (2 at 2.73 and 2 at 2.89 Å) and 4 Hf (2 at 2.73 and 2 at 2.83 Å) [distorted icosahedron]", "Si5": "2 Si at 2.31 and 2.73 Å, 3 Co (2 at 2.39 and 1 at 2.45 Å) and 3 Hf (1 at 2.67 and 2 at 2.77 Å)"}, "lowest_mixture_of_other_formulas": [{"formula": "Hf4Co4Si7", "space_group": "I4/mmm", "share_of_atoms": 0.75, "formation_energy_eV_per_atom": -0.736, "structure_is_from": "the Materials Project"}, {"formula": "CoSi2", "space_group": "Fm-3m", "share_of_atoms": 0.15, "formation_energy_eV_per_atom": -0.401, "structure_is_from": "the Materials Project"}, {"formula": "HfSi", "space_group": "Pnma", "share_of_atoms": 0.1, "formation_energy_eV_per_atom": -0.857, "structure_is_from": "the Materials Project"}], "energy_above_that_mixture_meV_per_atom": 41}, "structure": {"cell": {"a": 5.083, "b": 7.644, "c": 16.913}, "sites": [["Hf", "4i", 0, 0, 0.1406], ["Hf", "8l", 0, 0.2594, 0.4047], ["Co", "4g", 0, 0.2559, 0], ["Co", "8k", 0.25, 0.25, 0.25], ["Si", "4e", 0.2577, 0, 0], ["Si", "4f", 0.2629, 0.5, 0], ["Si", "4i", 0, 0, 0.296], ["Si", "4j", 0.5, 0, 0.2148], ["Si", "8l", 0, 0.3488, 0.1389]], "relaxed_in": "r²SCAN", "before_relaxation": {"source": "a guess, made by putting other elements into another crystal's structure, and relaxing or resizing it with learned potentials", "space_group": "Immm", "cell": {"a": 5.081, "b": 7.624, "c": 16.959}, "sites": [["Hf", "4i", 0, 0, 0.1408], ["Hf", "8l", 0, 0.2572, 0.404], ["Co", "4g", 0, 0.2549, 0], ["Co", "8k", 0.25, 0.25, 0.25], ["Si", "4e", 0.259, 0, 0], ["Si", "4f", 0.2638, 0.5, 0], ["Si", "4i", 0, 0, 0.2954], ["Si", "4j", 0.5, 0, 0.2145], ["Si", "8l", 0, 0.3485, 0.1397]]}}, "notes_on_the_results": {"notes": ["The relaxed crystal is itself among the listed phases, one built by analogy with a form of HfFeSi₂.", "No lower state came from starting with parallel or opposed spins."]}, "run_times": {"relaxation_and_ground_state": ["The learned potential PET-OMat, first guess at the structure, which DFT may not use (24 atoms): 8 s on 4 vCPUs (AMD EPYC).", "r²SCAN single point, 2 runs (24 atoms): 37 s (120 k-points, light settings) and 93 s (36 k-points, spin-polarised) on 4 vCPUs (Intel Xeon).", "r²SCAN single point, 15 runs: from 11 s (24 atoms, 128 k-points, light settings) to 2.1 min (48 atoms, 64 k-points, spin-polarised, light settings) on 16 vCPUs, summing to 13 min.", "r²SCAN relaxation (24 atoms, 135 k-points, 6 steps): 23 s on 16 vCPUs (Intel Xeon).", "r²SCAN single point with band energies (24 atoms, 135 k-points, bands at 136 k-points): 48 s on 16 vCPUs (Intel Xeon).", "r²SCAN single point with density of states (24 atoms, 72 k-points, 576-point k-mesh for the density of states): 39 s on 16 vCPUs (Intel Xeon).", "r²SCAN+SOC single point with density of states (24 atoms, 72 k-points, 576-point k-mesh for the density of states): 79 s on 16 vCPUs (Intel Xeon).", "Together these used 4.4 vCPU-hours."]}}